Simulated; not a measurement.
{"formula": "YCuO3", "space_group": "P6_3cm", "property": "magnetic ground state among collinear orders", "method": {"name": "r²SCAN", "program": "dft", "known_error": "On oxides and halides that come out as metals without a U in our tests, it told rightly whether a magnet has a net moment or is an antiferromagnet in 25 of 44, and gave moments to 32 of 38 that have no magnetic order. Its competing phases and elements may have used any of our builds. Put on one zero, their energies agreed within 0.13 meV per atom in nine of ten, but about one magnetic run in fifty ended in another state."}, "caution": "Some of these results are doubtful; see the notes after them.", "structure": {"cell": {"a": 6.195, "c": 10.995}, "sites": [["Y", "2a", 0, 0, 0], ["Y", "4b", "1/3", "2/3", 0.0369], ["Cu", "6c", 0.3335, 0, 0.2719], ["O", "2a", 0, 0, 0.2883], ["O", "4b", "1/3", "2/3", 0.259], ["O", "6c", 0.3138, 0, 0.1085], ["O", "6c", 0.3523, 0, 0.4357]], "relaxed_in": "r²SCAN", "starting_structure": "a calculated one from the Alexandria database"}, "values": {"magnetic_order": "none", "kind_of_order_is_decided_in_this_method": true, "net_moment_μB_per_formula_unit": 0.0}, "ground_state": {"method": "r²SCAN", "program": "dft", "energy_above_hull_meV_per_atom": 70}, "notes_on_the_results": {"notes": ["Another structure of this formula, one from Alexandria in space group Pbcm, lies 62 meV per atom below the crystal.", "No lower state came from starting with parallel or opposed spins.", "The ground state's bands, in r²SCAN, touch or overlap only slightly, and that functional can close a real gap."]}}